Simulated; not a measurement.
{"formula": "Sc3MgN", "space_group": "P2/m", "property": "Bader charges", "method": {"name": "r²SCAN, with Bader's analysis of the density", "program": "our DFT code", "known_error": "In our tests on over 100 crystals, our DFT code's and VASP's mean charges of an element differed by 0.01 e in the median, and by about 0.3 e at most, in perchlorates, where our DFT code's match a calculation with all the electrons."}, "notes": ["Sites are numbered by element in the order of the structure's list, and are given only where an element's atoms differ by 0.05 e or more.", "A Bader charge is not an oxidation state: in a salt it's usually smaller, and in an alloy it also counts how the atoms share the space.", "Our own script averages the atoms' charges, and gives any maximum of the density on a bond between two like atoms of a non-metal or metalloid to those atoms."], "caution": "Some of these results are doubtful; see the notes after them.", "structure": {"cell": {"a": 5.552, "b": 3.236, "c": 10.605, "beta": 89.64}, "sites": [["Sc", "2m", 0.3162, 0, 0.619], ["Sc", "2m", 0.335, 0, 0.1178], ["Sc", "2n", 0.1703, 0.5, 0.887], ["Mg", "2n", 0.1823, 0.5, 0.3704], ["N", "1a", 0, 0, 0], ["N", "1e", 0.5, 0.5, 0]], "relaxed_in": "r²SCAN", "starting_structure": "a calculated one from the Alexandria database"}, "values": {"mean_charges_e": null}, "ground_state": {"method": "r²SCAN", "program": "our DFT code", "energy_above_hull_meV_per_atom": 60, "magnetic_order": "ferrimagnetic", "kind_of_order_is_decided_in_this_method": false}, "notes_on_the_results": {"notes": ["A run for this analysis departs from the ground state's: a moment differs by 0.45 μB. So one of the two isn't converged, or they are in different states. For that reason its figures, which follow, don't count as the crystal's values.", "Bader charges, in e, as each element's mean: Sc +1.00, Mg −0.66 and N −2.06.", "The density has maxima away from the nuclei, whose 0.27 electrons per formula unit belong to no atom.", "Where an element's atoms differ, their charges by site are: Sc1 +0.28, Sc2 +1.37 and Sc3 +1.34.", "The atoms' regions have mean volumes, in Å³, of: Sc 16.9, Mg 27.1 and N 15.0. They leave out 3% of the cell, where the density is under 0.001 electrons per bohr³ or belongs to no atom.", "The remaining notes are on the crystal's structure and ground state.", "The crystal's relaxation moved far from the starting structure.", "The crystal lies 60 meV per atom above another structure of this formula, one from Alexandria in space group Pm-3m.", "The magnetic order is undecided, since the lowest states are too close to rank with confidence. DFT often gives a metal weak moments that the real one lacks, so this one's may not be real."]}, "run_times": {"this_property": ["Our DFT code, r²SCAN single point with Bader charges (10 atoms, 468 k-points, spin-polarised): 7.0 min on 16 vCPUs (AMD EPYC)."]}}